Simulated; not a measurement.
{"formula": "AgInTeSe", "space_group": "I2_12_12_1", "property": "dielectric response", "method": {"name": "r²SCAN perturbation theory for the field, and r²SCAN+rVV10 finite displacements for the vibrations, at 0 K", "program": "dft"}, "notes": ["In our tests on crystals that have gaps under 1.5 eV and no Pb or Bi, the electronic permittivity was up to 40% off.", "The indices and the reflectance, at normal incidence, hold well below the gap and above the vibrations, and the polarisability is by Clausius and Mossotti's relation. A single permittivity is a mean over directions, and the single index and the reflectance follow from the mean electronic permittivity. The principal indices are listed lowest first, and the birefringence is their spread.", "Tensors have x along a and y in the plane of a and b, and a Born tensor is that of the atom at its site's listed position, with a row for each direction of the field.", "The listed frequencies are harmonic, at Γ and transverse, with each degenerate set given once. Stability away from Γ wasn't calculated.", "The static permittivity is for a cell that keeps its shape, so it leaves out any part from a piezoelectric strain.", "The remaining notes are on the crystal's structure and ground state.", "The ground state's two gaps alone don't show whether spin–orbit coupling has inverted the bands.", "r²SCAN+rVV10 puts Cu's and Ag's filled d levels too high, so such a compound's gap is typically 0.6 to 1.1 eV too narrow, and can close.", "With spin–orbit coupling a gap in r²SCAN+rVV10 is usually too narrow, unless the bands are inverted, so it needn't be nearer the real one than the gap without."], "caution": "Some of these results are doubtful; see the notes after them.", "structure": {"cell": {"a": 6.239, "b": 6.37, "c": 12.242}, "sites": [["Ag", "4c", 0, 0.25, 0.1101], ["In", "4c", 0, 0.25, 0.6203], ["Te", "4a", 0.7618, 0, 0.25], ["Se", "4b", 0.25, 0.9871, 0]], "relaxed_in": "r²SCAN+rVV10", "starting_structure": "a calculated one from the Materials Project"}, "values": {"static_permittivity": 11.9, "electronic_permittivity": 9.12, "ionic_permittivity": 2.78, "refractive_index": 3.02, "principal_refractive_indices": [2.999, 3.03, 3.033], "birefringence": 0.033, "reflectance_below_the_gap": 0.253, "electronic_polarisability_Å3_per_formula_unit": 21.2, "static_permittivity_tensor": [[11.9, 0, 0], [0, 11.7, 0], [0, 0, 12.2]], "electronic_permittivity_tensor": [[9.18, 0, 0], [0, 9.0, 0], [0, 0, 9.2]], "born_charges_e": [{"site": "Ag", "mean": 1.23, "tensor": [[1.25, -0.23, 0], [-0.05, 1.28, 0], [0, 0, 1.15]]}, {"site": "In", "mean": 2.83, "tensor": [[2.79, -0.35, 0], [0.33, 2.72, 0], [0, 0, 2.99]]}, {"site": "Te", "mean": -1.8, "tensor": [[-1.51, 0, 0], [0, -1.92, -0.73], [0, -0.57, -1.96]]}, {"site": "Se", "mean": -2.26, "tensor": [[-2.53, 0, -0.7], [0, -2.08, 0], [-0.7, 0, -2.18]]}], "infrared_active_frequencies_cm-1": [19, 23, 42, 54, 56, 102, 113, 129, 133, 141, 151, 155, 175, 175, 192, 195, 198], "permittivity_that_each_adds": [0.08, 0.0, 0.04, 0.01, 0.01, 0.1, 0.06, 0.17, 0.15, 0.4, 0.29, 0.02, 0.43, 0.17, 0.17, 0.38, 0.32], "other_optical_frequencies_cm-1": [51, 119, 144, 188], "highest_polar_longitudinal_frequency_cm-1": 211}, "ground_state": {"method": "r²SCAN+rVV10", "program": "dft", "energy_above_hull_meV_per_atom": 11, "magnetic_order": "none"}, "notes_on_the_results": {"notes": ["The least direct gap is only 0.46 eV in r²SCAN, whose gaps are usually too narrow, so the electronic permittivity and the figures that follow from it may be too large. In our tests r²SCAN's ε∞ was 7% above measurement in GaAs, but 29% in Cu₂O, whose band edge has d states.", "Of the 2.78 that the ions add to the mean permittivity, 0.43 comes from the vibration at 175 cm⁻¹ (kinetic energy 51% In and 47% Te), 0.40 from that at 141 cm⁻¹ (74% Se and 12% Ag) and 0.38 from that at 195 cm⁻¹ (69% Se and 26% In). The lowest vibration that adds 0.1 or more is at 102 cm⁻¹ (68% Ag, 16% In and 14% Te), and adds 0.10. The polar vibrations' mean frequency, weighted by what each adds and taken over inverse squares, is 142 cm⁻¹. That leaves out those under 42 cm⁻¹, which together add only 0.08.", "The lowest optical vibration's kinetic energy is 59% Ag, 21% Te and 11% Se, and the highest one's 68% Se and 32% In.", "The lowest frequency is too near zero to tell whether the crystal would distort, since for such a vibration a real one under 20 cm⁻¹ can't be told from an imaginary one.", "Spin–orbit coupling may invert the bands, and these values, which leave it out, could then be far off."], "on_the_method": {"known_error": "In our tests against measurements, in r²SCAN, electronic permittivities over 5, in transition metals' compounds, were typically 16% too high (12 crystals), and static ones under 20 in those compounds were 13% off (10, mostly measured at room temperature)."}}, "run_times": {"this_property": ["r²SCAN+rVV10 finite-difference Γ-point phonons with their ground state (8 atoms, 147 k-points): 90 s on 16 vCPUs (AMD EPYC).", "r²SCAN DFPT permittivity and Born charges with their ground state (8 atoms, 147 k-points, 147-point k-mesh for the density and further k-points of its own for the field's response): 73 s on 16 vCPUs (AMD EPYC).", "Together these used 43 vCPU-minutes."]}}